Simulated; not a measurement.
{"formula": "RbAuNpSe3", "space_group": "Cmcm", "property": "electric field gradients and quadrupole couplings", "method": {"name": "r²SCAN+rVV10", "program": "dft", "known_error": "These runs use the DFT code's usual PAW data, as the ground state did."}, "notes": ["The gradients are for atoms at rest. Vzz is the tensor's principal value of largest size. A coupling is the size of eQVzz/h, for the isotope's tabulated quadrupole moment Q (Stone, IAEA, INDC(NDS)-0833, 2021). A site's number counts its element's sites in the structure's order.", "Spin–orbit coupling is left out, which can move the gradients at and beside Au and Np. In our tests it moved some heavy elements' by next to nothing, and Bi's in Bi₂Se₃ by over half.", "The gradients are those of the magnetic state, whose order, uneven filling of the orbitals or slight distortion can give a site a gradient or an asymmetry that the structure's symmetry forbids. Where it makes a site's atoms differ, the largest is given. An NQR line leaves out the hyperfine field of that order, which would split it.", "The remaining notes are on the crystal's structure and ground state.", "A partly filled 5f shell has several states in r²SCAN, and a calculation can end in one that is up to 0.1 eV per atom above the lowest, with another gap and another ranking of the magnetic orders.", "The ground state's moments on neptunium are the spins alone, without the orbital moments that spin–orbit coupling brings. The real moments on neptunium, and their order, may be quite different, or they may vanish.", "r²SCAN puts the filled 5f levels of neptunium too high and the empty ones too low, so the real gap may be much wider than r²SCAN's.", "r²SCAN+rVV10 can choose the wrong magnetic order, or give one to a crystal that really has none."], "caution": "Some of these results are doubtful; see the notes after them.", "structure": {"cell": {"a": 4.186, "b": 14.936, "c": 10.687}, "sites": [["Rb", "4c", 0, 0.2515, 0.25], ["Au", "4c", 0, 0.5438, 0.25], ["Np", "4a", 0, 0, 0], ["Se", "4c", 0, 0.9335, 0.25], ["Se", "8f", 0, 0.3722, 0.5421]], "relaxed_in": "r²SCAN+rVV10", "starting_structure": "a calculated one from the Open Quantum Materials Database"}, "values": {"sites": {"Rb": {"Vzz_1e21_V_per_m2": 1.68, "asymmetry": 0.68, "isotope": "87Rb", "quadrupole_coupling_size_MHz": 5.41, "highest_NQR_line_MHz": 2.9}, "Au": {"Vzz_1e21_V_per_m2": -10.0, "asymmetry": 0.08, "Vzz_axis": "along c", "isotope": "197Au", "quadrupole_coupling_size_MHz": 133, "highest_NQR_line_MHz": 66.4}, "Np": {"Vzz_1e21_V_per_m2": null}, "Se1": {"Vzz_1e21_V_per_m2": 11.9, "asymmetry": 0.93}, "Se2": {"Vzz_1e21_V_per_m2": 19.1, "asymmetry": 0.09}}}, "ground_state": {"method": "r²SCAN+rVV10", "program": "dft", "energy_above_hull_meV_per_atom": 0, "magnetic_order": "antiferromagnetic", "kind_of_order_is_decided_in_this_method": false}, "notes_on_the_results": {"notes": ["In 10²¹ V/m², Vzz comes out as +11.1 (asymmetry 0.32) at Np. That isn't given as a value, since the f shell may be partly filled, and this calculation can't be relied on for which of its orbitals are filled.", "By Löwdin's projections in the DFT code, Au's d orbitals hold 9.68 electrons, and dxy + dx²−y² − (dxz + dyz)/2 − dz² is +0.08, with z along the axis of Vzz. These counts move charge from anions to cations, so they compare only between sites with like neighbours, and to about 0.03 electron. A positive imbalance makes Vzz more positive, but uneven p orbitals, which aren't counted, often outweigh it.", "The gradient at Au is less sure than the known error says. Those of linear gold(I) were 11 to 38% too small, and those of square-planar gold(III) up to 1.9 mm/s off, most of all where the measured one is near zero.", "Where the asymmetry is near 1, Vzz's sign and axis say little.", "The remaining notes are on the crystal's structure and ground state.", "The ground state's band edges weren't searched for again with spin–orbit coupling, so its gap with that may be too wide."]}, "run_times": {"this_property": ["r²SCAN+rVV10 single point with electric field gradients (24 atoms, 60 k-points, spin-polarised): 42 s on 16 vCPUs (Intel Xeon).", "r²SCAN+rVV10 single point (24 atoms, 60 k-points, spin-polarised): 22 min on 16 vCPUs (Intel Xeon).", "Together these used 5.9 vCPU-hours."]}}